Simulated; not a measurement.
{"formula": "KInS2", "space_group": "C2/c", "property": "the band gap as a Kohn–Sham gap plus an explicit derivative discontinuity", "method": {"name": "the GLLB-SC potential, starting from the crystal as relaxed in r²SCAN+rVV10", "program": "GPAW 26.7.0", "run_in": "GLLB-SC", "in_general": "Kuisma and colleagues' potential (2010) models exact exchange, and jumps when an electron is added. It runs self-consistently on the ground state's structure, in any antiferromagnetic order, without spin–orbit coupling. Against measured gaps (Tran and Blaha's list, 2017), at measured cells, ours err by 0.35 eV without bias for 29 common s–p semiconductors. They average 0.8 eV too high for 19 wide-gap insulators, and 0.9 too low for four copper(I) compounds. GPAW gives the levels and the discontinuity, and our own scripts find the band edges. Any check in JDFTx uses pseudopotentials from an atomic solver of our own, since it can't read GPAW's files."}, "structure": {"cell": {"a": 10.991, "b": 10.99, "c": 14.999, "beta": 101.72}, "sites": [["K", "8f", 0.0412, 0.1966, 0.3819], ["K", "8f", 0.2089, 0.4506, 0.1195], ["In", "8f", 0.0992, 0.1827, 0.6549], ["In", "8f", 0.1497, 0.4309, 0.8479], ["S", "4e", 0, 0.4336, 0.25], ["S", "4e", 0, 0.9536, 0.25], ["S", "8f", 0.0443, 0.3146, 0.9494], ["S", "8f", 0.2008, 0.0627, 0.5522], ["S", "8f", 0.2387, 0.1959, 0.2447]], "relaxed_in": "r²SCAN+rVV10", "starting_structure": "a measured one from the Crystallography Open Database"}, "values": {"band_gap_in_GLLB-SC_in_eV": 4.19, "excess_of_the_least_direct_gap_over_the_band_gap_in_GLLB-SC_in_eV": 0}, "notes_on_the_results": {"notes": ["Band gap in GLLB-SC, by GPAW, on the structure that r²SCAN+rVV10 gave: 4.19 eV, direct, at Γ.", "The Kohn–Sham levels lie 2.90 eV apart, and the derivative discontinuity raises the empty ones by 1.29 eV.", "Band gap in r²SCAN+rVV10 itself, by our DFT code in the ground state: 2.66 eV, direct, at Γ."]}, "run_times": {"this_calculation": ["GPAW, GLLB-SC ground state and band-edge search (32 atoms, 16 k-points): 39 min on 16 vCPUs (AMD EPYC)."]}}